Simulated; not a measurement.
{"molecule": "AlH(OMe)2", "what": "The cross section and rate for the ionisation of hydridodimethoxoaluminium by electrons, with its polarisability, in the gas", "formula": "C2H7AlO2", "ligands": {"OMe": "methoxo"}, "about": "Each species is calculated as one molecule in vacuum, in its lowest form found. Molecules are chosen to fill series, and some have never been made.", "series": ["The ions of MH(OMe)2, in the gas", "The ions of Al(OMe)2X, in the gas", "The ions of AlHX2, in the gas", "The ions of AlH₃₋ₙ(OMe)ₙ, in the gas", "The ions of AlH(OMe)ₙ, in the gas"], "method": {"structure": "The lowest form found of the neutral, a singlet, from starts that the learned potential OrbMol-v2 proposed. It was relaxed in ωB97X-D3(BJ), in PySCF.", "cross_section": "The binary-encounter-Bethe (BEB) model of Kim and Rudd (Phys. Rev. A 50, 3954), a formula with no fitted constant, on the binding and kinetic energies of Hartree–Fock orbitals from PySCF 2.15.1. Those are in def2-TZVP. The level with the largest share (98%) of the orbital that ωB97X-D3(BJ)'s ion lacks is moved to ωB97M-V's vertical ionisation energy, as is any that lies above that, and the others keep Hartree–Fock's energies, which are often too deep. The rates depend strongly on those levels, so they're rougher than the peak. It's the total over all the ions that a collision gives, but leaves out excitation followed by autoionisation. Orbitals of like energies are listed together. Atoms beyond Ne have that basis uncontracted, and SBKJC core potentials, after Huo and Kim (Chem. Phys. Lett. 319, 576). Ionisation from those cores is left out.", "on_G₀W₀'s_levels": "The same sum, on ωB97X-D3(BJ)'s orbitals in that basis, with their binding energies from PySCF's G₀W₀ (density-fitted, by analytic continuation), and with no level moved. Each estimates a band of the photoelectron spectrum, without spin–orbit coupling, though beyond about 20 eV a real band often breaks up into satellites. Levels that DFT puts deeper than 40 eV only keep DFT's energies, and are marked so. A level's make-up is Löwdin's, in the free atoms' orbitals.", "dipole_and_polarisability": "ωB97M-V without its VV10 term, in PySCF, with all electrons in x2c-TZVPPall and diffuse functions. The polarisability is the electronic part alone, from the dipole in small static fields."}, "checks_against_measurements": ["On 13 measured peak cross sections of main-group molecules (etchants, CO2 and halides of Si, Ga, Ge and Sn), BEB on Hartree–Fock's levels is off by a mean of 1.54 Å² (20.6%), and it misses the limits that were set beforehand (20% in values, 50% in their differences, and 85% of those with the right sign). Its mean signed error is -9.8%, and its largest is 3.71 Å². Its differences between related molecules are 38% off, and 10 of the 11 that are clearly not zero have the right sign. On those 13, BEB on G₀W₀'s levels is off by 22.7%, and misses the limits too. On 7 more (alcohols, oxides of nitrogen and C2H2), which are too few to judge, the two are off by 12.5% and 20.6%, or 16.1% and 19.5% with a rough value for SiMe4.", "The rates, and the cross sections away from the peak, aren't checked.", "On 240 measured photoelectron bands up to 20 eV, of 50 small closed-shell molecules with no metal (matched in order), G₀W₀ is off by a mean of 0.24 eV (1.6%) and at most 1.0 eV, which passes the limit of 3% that was set beforehand. On 58 measured first bands of closed shells, many with heavy atoms, G₀W₀ is off by a mean of 0.15 eV (1.3%) and at most 0.5 eV, which passes the limit of 3% that was set beforehand. Radicals' aren't checked.", "On 16 measured polarisabilities (of hydrides, halides, three metallocenes and OsO4), ωB97M-V is off by a mean of 0.31 Å³ (3.6%), which passes the limit of 6% that was set beforehand, as do its trends. It had no case like this one, so this counts as unchecked."], "vertical_ionisation_energy_eV": {"ωB97M-V": 10.35, "PBE0-D3(BJ)": 9.88, "r²SCAN-D4": 9.56, "B2GP-PLYP-D3(BJ)": 10.33, "CCSD(T)": 10.59}, "Hartree–Fock_orbitals_[binding_eV,kinetic_eV,electrons]": [[11.8, 52.1, 2, "moved to the ionisation energy"], [12.1, 40.2, 2], [12.3, 48.5, 4], [13.2, 26.4, 2], [16.2, 40.1, 2], [16.5, 45.3, 2], [16.7, 33.9, 4], [17.2, 39.2, 2], [18.0, 40.7, 2], [24.8, 41.8, 4], [35.8, 69.6, 4], [306.6, 436.0, 4], [558.6, 794.4, 4]], "BEB_cross_section_Å²": {"12 eV": 0.149, "15 eV": 1.12, "20 eV": 3.36, "30 eV": 7.11, "50 eV": 10.4, "70 eV": 11.3, "100 eV": 11.3, "200 eV": 9.19, "500 eV": 5.51, "1000 eV": 3.36}, "its_peak": {"eV": 81, "Å²": 11.4}, "BEB_rate_coefficient_for_Maxwellian_electrons_m³_per_s": {"kT = 2 eV": {"value": 1.6e-16, "with_the_methods'_highest_and_lowest_ionisation_energies": [1.5e-16, 2e-16]}, "kT = 3 eV": {"value": 1.6e-15, "with_the_methods'_highest_and_lowest_ionisation_energies": [1.5e-15, 1.8e-15]}, "kT = 5 eV": {"value": 1.2e-14, "with_the_methods'_highest_and_lowest_ionisation_energies": [1.2e-14, 1.3e-14]}, "kT = 10 eV": {"value": 7e-14, "with_the_methods'_highest_and_lowest_ionisation_energies": [6.9e-14, 7.2e-14]}}, "on_G₀W₀'s_levels": {"G₀W₀_levels_[binding_eV,kinetic_eV,electrons,make-up]": [[10.7, 55.2, 2, "75% O 2p"], [11.2, 50.7, 6, "64% O 2p"], [12.7, 21.3, 2, "51% H 1s"], [15.2, 38.2, 2, "44% C 2p, 29% O 2p"], [15.5, 43.0, 2, "44% O 2p, 32% C 2p"], [15.6, 32.5, 4, "49% C 2p, 24% H 1s"], [15.9, 40.4, 2, "40% O 2p, 37% C 2p"], [16.7, 40.6, 2, "47% O 2p, 25% C 2p"], [22.3, 43.7, 4, "37% C 2s, 32% H 1s"], [30.6, 69.7, 4, "66% O 2s"], [280.6, 435.6, 4, "99% C 1s", "DFT's"], [522.3, 793.8, 4, "100% O 1s", "DFT's"]], "BEB_cross_section_Å²": {"12 eV": 0.279, "15 eV": 1.43, "20 eV": 4.17, "30 eV": 8.25, "50 eV": 11.8, "70 eV": 12.6, "100 eV": 12.4, "200 eV": 10.1, "500 eV": 5.99, "1000 eV": 3.65}, "its_peak": {"eV": 78, "Å²": 12.7}, "BEB_rate_coefficient_for_Maxwellian_electrons_m³_per_s": {"kT = 2 eV": 2.1e-16, "kT = 3 eV": 2e-15, "kT = 5 eV": 1.5e-14, "kT = 10 eV": 8.2e-14}, "agreement": "Its first level, at 10.73 eV, is 4% above ωB97M-V's vertical ionisation energy. Its peak is 11% above that on Hartree–Fock's levels, and its rate at kT = 3 eV is 28% above theirs."}, "in_ωB97M-V": {"dipole_moment_D": 1.06, "mean_polarisability_Å³": 8.78}, "atoms_in_ωB97X-D3(BJ)_Å": "Al 0.000 0.000 0.000; H -0.066 -1.471 -0.543; C 0.715 -0.454 2.716; O 0.386 0.346 1.607; H 0.005 -0.276 3.529; H 0.700 -1.525 2.476; H 1.717 -0.200 3.077; C -0.337 2.681 -0.853; O -0.319 1.285 -1.038; H -1.328 3.077 -1.099; H 0.394 3.154 -1.518; H -0.098 2.962 0.179", "run_times": ["ωB97X-D3(BJ) relaxations of a neutral species, with its vibrations, and its single points in four functionals and with spin–orbit coupling, and its ions at that structure, its Hartree–Fock orbitals and its dipole in small fields, in PySCF (12 atoms): 512 s on 4 vCPUs (AMD EPYC).", "ωB97X-D3(BJ) single points of a neutral and its cation, with the neutral's Hartree–Fock orbitals and G0W0 levels, in PySCF (12 atoms): 45 s on 4 vCPUs (Intel Xeon)."]}